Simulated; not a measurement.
{"formula": "Y4PdSe3", "space_group": "Cmmm", "property": "orbital make-up of the electronic states", "method": {"name": "r²SCAN, with Löwdin's projections of the states", "program": "our DFT code", "known_error": "In our tests on 61 crystals, our DFT code and VASP agreed within 0.05 eV on a centre and 1 point on a share nine times in ten, but another choice of orbitals often changes a share by 10 to 60% of itself, and typically moves a centre by 0.1 eV, or by 0.3 for an early metal's d and 0.7 for a metal's p."}, "notes": ["Our DFT code projects the states on free atoms' orbitals, made orthogonal by Löwdin's method, and our own script averages over energy, so counts and shares are approximate.", "A shell's centre is the mean energy of the middle 80% of its filled states, over all its element's atoms, and its marks are the means around their 10% and 90% points. Its count includes its share of the bonds, so a formally empty shell has one too.", "Energies are from the Fermi level, and states are counted down to −12 eV, or −17 for Y 4d and Se 4p. A shell may have gaps between its marks, so its centre is a mean and needn't be a level. Weight in a distant band can pull a mark far out, and the centre too.", "Densities of states are of both spins, and are converged to about 5%, except beside narrow peaks and in dips. Those at the Fermi level are averaged over about 0.1 eV, so beside a steep edge they take in its tail.", "The rest of the states lies in shells that aren't named, such as most elements' outer s, or in no orbital, as between the atoms. Most metals' empty p shells aren't projected on, so their neighbours' counts and shares take in part of that weight.", "The d shell of Y is wide enough to take in part of the neighbours' states, so its weight in the filled states and at the Fermi level can be too high.", "These states are calculated without spin–orbit coupling, which would split Se 4p."], "structure": {"cell": {"a": 8.288, "b": 11.65, "c": 4.019}, "sites": [["Y", "4g", 0.2643, 0, 0], ["Y", "4j", 0, 0.2536, 0.5], ["Pd", "2c", 0.5, 0, 0.5], ["Se", "2d", 0, 0, 0.5], ["Se", "4e", 0.25, 0.25, 0]], "relaxed_in": "r²SCAN", "starting_structure": "a calculated one from the Alexandria database"}, "values": {"filled_shells": {"Y 4d": {"electrons_per_atom": 2.1, "centre_eV": -3.03, "lower_mark_eV": null, "upper_mark_eV": -0.3}, "Pd 4d": {"electrons_per_atom": 9.2, "centre_eV": -3.58, "lower_mark_eV": -4.2, "upper_mark_eV": -3.3}, "Se 4p": {"electrons_per_atom": 4.6, "centre_eV": -4.82, "lower_mark_eV": -5.9, "upper_mark_eV": -3.6}}, "states_at_the_fermi_level_per_eV_per_atom": 0.48, "mean_states_per_eV_per_atom_in_ranges_from_the_fermi_level": {"−1.5 to 0 eV": 0.33, "−0.3 to 0 eV": 0.53, "0 to 0.3 eV": 0.61, "0 to 1.5 eV": 0.51}, "shares_at_the_fermi_level_percent": {"Y 4d": 77, "Se 4p": 6, "Pd 4d": 2, "the rest": 15}, "states_at_the_fermi_level_per_eV_per_atom_of_its_element": {"Y 4d": 0.74, "Pd 4d": 0.085, "Se 4p": 0.075}}, "ground_state": {"method": "r²SCAN", "program": "our DFT code", "energy_above_hull_meV_per_atom": 31, "magnetic_order": "none"}, "notes_on_the_results": {"notes": ["Part of Y 4d lies far down, among the s bands, which pull its lower mark down to −8.7 eV, so that isn't given as a value.", "Within 1.5 eV of the Fermi level the density of states, per eV and atom and averaged over about 0.1 eV, is highest (0.72) at −0.45 eV. It stays above half of that from −0.78 to +0.38 eV. Unaveraged, it is under 0.002, as in a gap or a very light band, from about −2.18 to −1.13 eV."]}, "run_times": {"this_property": ["Our DFT code, r²SCAN single point with density of states (8 atoms, 324 k-points, 1,600-point k-mesh for the density of states): 23 s on 16 vCPUs (AMD EPYC)."]}}